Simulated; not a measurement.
{"subject": "A step of wet etching: the Ge–Si bond of GeH₂(SiH₃)–SiH₃, attacked in water by H₂O₂ with F⁻, as an oxidant, with 3 further water molecules", "context": "The cluster is a free molecule that stands for one site of SiGe, with no lattice to hold it. The etchant is met in buffered HF with H₂O₂. Clusters and etchants are crossed systematically, so this needn't be a workable etch, and one step's rate isn't a film's etch rate.", "cluster_smiles": "[SiH3][GeH2:1][SiH3:2]", "etchant_smiles": "[OH:3][OH:4].[F-]", "numbered_atoms": "1 is the centre, 2 leaves it, and 3 or an atom like it attacks, and parts from 4. Protons on N, O, S and halogens are free to move, so the names are of the starting forms.", "total_charge": -1, "method": {"search": "A learned potential (OrbMol-v2), with a correction for the solvent that we fitted to DFT, searched at random for the complexes, intermediates and saddles, with protons passing directly or by way of the other molecules. It kept only paths on which the named etchant breaks the named bond, though a water may bind the centre too, and which leave the cluster's other bonds whole. So an attack by another of the molecules, on another bond or on a capping group may be faster. Most of that search ran on a quicker network that we taught to copy the potential, which then refined the lowest. All structures are closed shells, so no path by way of radicals, or of the solid's own electrons and holes, was searched.", "structures_and_vibrations": "B3LYP-D4 in PySCF, in a C-PCM continuum of water with SMD's radii (but at least 2 Å for metals), then converged the lowest candidates, followed each saddle downhill to both its ends by relaxations in short steps, and gave the vibrations, by differences of its forces. Its basis is def2-SVP on H to F, and def2-TZVP on heavier atoms without the main groups' f functions, with diffuse functions on N, chalcogens and halogens. Every structure, vibration and energy here is from DFT or beyond. ", "energies": "Final energies are single points by PySCF, in the def2-TZVPD basis with density fitting, in SMD's continuum of water at 25 °C, with SMD18's radii for Br and I and at least 2 Å for each metal. Elements past Kr have def2's scalar-relativistic core potentials, and there is no other relativity, no spin–orbit coupling and no counterpoise correction. The second continuum is C-PCM, with 1.2 times the van der Waals radii (1.32 Å for H, and at least 2.4 Å for metals) and no surface tensions. The values in a vacuum are on the same structures. There most ions with two or more negative charges don't bind their last electrons, which only the basis holds in. CCSD(T) is a composite estimate of its basis limit in a vacuum, with ωB97M-V's solvation energy added: Hartree–Fock in quadruple zeta, MP2's correlation extrapolated from triple and quadruple zeta (both by PySCF), and Psi4's DLPNO-CCSD(T) less its local MP2 in triple zeta, with its normal cut-offs, but for a tight one on pairs and looser ones on triples. The bases are jun-cc-pV(n+d)Z for H, B to F and Al to Cl, cc-pwCVnZ for the d block, and aug-cc-pwCVnZ less its highest diffuse shell for the heavier p block, with core potentials from Cu on. The d block's outer cores and the heavier p block's d shells are correlated, and other cores are frozen. On 14 small reactions of ours, the local approximation was 0.014 eV (0.6% of their mean size) from canonical CCSD(T) on average, and at most 0.04 eV (3%), and bound every complex a little too weakly.", "charges_and_bond_orders": "Charges, Wiberg's bond orders (both in intrinsic atomic orbitals) and frontier levels are ωB97M-V's in SMD. Atoms are numbered by their lines in that point's own structure, and angles are in degrees.", "free_energies": "A free energy adds to each method's energy the zero-point and thermal terms of a rigid rotor and harmonic oscillator, with Grimme's free-rotor entropy for soft modes, at 1 mol/L. Each state is the lowest arrangement that was found for it, with no symmetry number or entropy of conformers, so values are for one bond. Changes of conformer and of hydrogen bonds, the moves of protons away from an intermediate's centre or within the reactants' and products' complexes, and a metal's uptake of water are all taken to be fast.", "barriers_and_rates": "The barrier is the largest rise in free energy along the path, from the separate reactants, their complex, or any intermediate that is reached before that rise's top. B3LYP-D4, with estimated thermal terms, judges which minima off the path are so reached. But where such a minimum seemed deep enough to raise the barrier, and its way in lay within about 30 kJ/mol of that top, ωB97M-V at 25 °C settles it for all methods. Every method's barrier is along the path that is lowest by ωB97M-V, which needn't be its own lowest. Rates are Eyring's, with no tunnelling or recrossing. The continuum is that of pure water at 25 °C at every temperature, which is a rough stand-in for a hot or concentrated bath, and its own entropy is counted in the energy. Bringing molecules together costs a gas's entropy here, so a barrier from the separate reactants probably grows too fast with temperature, by roughly 15 kJ/mol in 100 K, and these rates give no reliable activation energy."}, "known_errors": "These calculations missed their check against measurements, in every method. On 31 measured rates of molecules in water, ωB97M-V's barriers are 13 kJ/mol (17%) off on average, which is over a hundredfold in rate. It orders 49 of 53 clearly different pairs of molecules' rates rightly, but its differences are about as far off as the measured ones are large. Against 19 etch rates of Si, Ge and their compounds, each taken as one site's barrier, it's 27 kJ/mol (30%) off, and orders only 16 of 21 clear pairs rightly, so it doesn't predict selectivities. Its 22 activation energies are 30 kJ/mol (51%) too low on average. No molecule tested an oxidation, fluoride's attack on Si, or any bond of Si or Ge but Si–O, and nothing tested HfO₂, ZrO₂, a low-k film or any III–V compound but AlN. For bonds of Ge, ωB97M-V rightly makes SiGe slower than Si in TMAH, but with a barrier 40 kJ/mol (46%) too high. That of Ge in H₂O₂ is 57 (83%) too high, which wrongly makes it slower than Si there, though it really etches far faster. In our oxidations by peroxides, ωB97M-V is on average 14 kJ/mol (about 12% of the barrier) above CCSD(T) at 100 highest saddles whose O–O is over 1.7 Å, by up to 49, but on average level with it at 292 shorter ones. So a barrier with a long O–O is probably too high, and its choice between two mechanisms with unlike O–O lengths is unreliable. The products' complex is the lowest oxidised form that was found, which may lie further steps beyond the last saddle. In our own tests, three new searches in place of the one, with an earlier and less thorough way of following them up, moved 102 barriers by 4 kJ/mol (6%) on average, 13 of them by over 10, and by at most 26. Converging and vibrating the structures again in a triple-zeta basis on every atom moved 21 smaller cases' barriers by 1.2 kJ/mol (1.4%) on average, and by at most 4. The forces leave out the grid's response. Adding it, on a finer grid, moved 34 structures' free energies by 0.3 kJ/mol on average (0.4% of a typical barrier), and by at most 3.", "separate_reactants": {"about": "The zero of every level is the cluster alone at 1 mol/L, and the etchant together with its waters at 1 mol/L, each in the continuum. That leaves out the coming together of F⁻ and H₂O₂ from a dilute bath, whose free energy is −6 kJ/mol by ωB97M-V at 1 mol/L, from three waters round each. The etchant's waters are arranged as in a further search, for forms with fewer hydrogen bonds, whose softer vibrations lower the free energy. ", "cluster": {"centre": "Ge2", "centre's_charge": 0.05, "centre's_neighbours": [{"atoms": "Ge2–Si3", "group": "SiH₃, which leaves", "length_ang": 2.391, "bond_order": 1.0, "charge": 0.44}, {"atoms": "Ge2–Si1", "group": "SiH₃", "length_ang": 2.391, "bond_order": 1.0, "charge": 0.44, "angle_from_the_leaving_atom": 111}, {"atoms": "Ge2–H7", "group": "H", "length_ang": 1.545, "bond_order": 0.97, "charge": -0.07, "angle_from_the_leaving_atom": 109}, {"atoms": "Ge2–H8", "group": "H", "length_ang": 1.545, "bond_order": 0.97, "charge": -0.07, "angle_from_the_leaving_atom": 109}], "highest_filled_eV": -9.633, "lowest_empty_eV": 1.108}, "etchant_with_its_waters": {"molecules": "H₂O₂ + F⁻ + 3 H₂O", "highest_filled_eV": -10.671, "imaginary_modes_counted_as_real_per_cm": ["10i"]}}, "mechanism": "oxidation in several steps", "lowest_path_found": [{"point": "the reactants' complex", "molecules": "GeSi₂H₈ + H₂O₂ + F⁻ + 3 H₂O", "free_energy_at_25_C_kJ_per_mol": {"ωB97M-V": 42.5, "PBE0-D3(BJ)": 38.4, "r²SCAN-D4": 38.3, "LC-ωPBE-D3(BJ)": 43.7, "ωB97M-V in C-PCM": 47.4}, "energy_without_thermal_terms_by_ωB97M-V_kJ_per_mol": -30.1, "centre": "Ge2", "centre's_charge": 0.05, "centre's_neighbours": [{"atoms": "Ge2–Si3", "group": "SiH₃, which leaves", "length_ang": 2.391, "bond_order": 1.0, "charge": 0.43}, {"atoms": "Ge2–Si1", "group": "SiH₃", "length_ang": 2.391, "bond_order": 1.0, "charge": 0.44, "angle_from_the_leaving_atom": 112}, {"atoms": "Ge2–H13", "group": "H", "length_ang": 1.546, "bond_order": 0.96, "charge": -0.07, "angle_from_the_leaving_atom": 110}, {"atoms": "Ge2–H14", "group": "H", "length_ang": 1.546, "bond_order": 0.97, "charge": -0.07, "angle_from_the_leaving_atom": 109}]}, {"point": "saddle 1", "what": "Between the two ends of its descents, Si3–F6 forms.", "unstable_mode_per_cm": "121i", "that_mode_mostly_changes": ["Si3–F6"], "free_energy_at_25_C_kJ_per_mol": {"ωB97M-V": 61.3, "PBE0-D3(BJ)": 61.0, "r²SCAN-D4": 57.8, "LC-ωPBE-D3(BJ)": 69.3, "ωB97M-V in C-PCM": 54.3}, "energy_without_thermal_terms_by_ωB97M-V_kJ_per_mol": -14.0, "centre": "Ge2", "centre's_charge": -0.04, "centre's_neighbours": [{"atoms": "Ge2–Si3", "group": "SiH₃(F), which leaves", "length_ang": 2.454, "bond_order": 0.87, "charge": 0.6}, {"atoms": "Ge2–Si1", "group": "SiH₃", "length_ang": 2.399, "bond_order": 1.01, "charge": 0.4, "angle_from_the_leaving_atom": 111}, {"atoms": "Ge2–H13", "group": "H", "length_ang": 1.559, "bond_order": 0.96, "charge": -0.1, "angle_from_the_leaving_atom": 115}, {"atoms": "Ge2–H14", "group": "H", "length_ang": 1.559, "bond_order": 0.96, "charge": -0.1, "angle_from_the_leaving_atom": 116}], "other_changing_bonds": [{"atoms": "Si3–F6", "length_ang": 2.161, "bond_order": 0.18}], "other_imaginary_modes_counted_as_real_per_cm": ["14i"]}, {"point": "intermediate 1", "what": "an intermediate with the bond whole", "molecules": "GeSi₂H₈F⁻ + H₂O₂ + 3 H₂O", "free_energy_at_25_C_kJ_per_mol": {"ωB97M-V": 56.2, "PBE0-D3(BJ)": 56.4, "r²SCAN-D4": 51.3, "LC-ωPBE-D3(BJ)": 70.2, "ωB97M-V in C-PCM": 45.6}, "energy_without_thermal_terms_by_ωB97M-V_kJ_per_mol": -17.0, "centre": "Ge2", "centre's_charge": -0.09, "centre's_neighbours": [{"atoms": "Ge2–Si3", "group": "SiH₃(F), which leaves", "length_ang": 2.519, "bond_order": 0.79, "charge": 0.69}, {"atoms": "Ge2–Si1", "group": "SiH₃", "length_ang": 2.404, "bond_order": 1.01, "charge": 0.38, "angle_from_the_leaving_atom": 115}, {"atoms": "Ge2–H13", "group": "H", "length_ang": 1.569, "bond_order": 0.96, "charge": -0.12, "angle_from_the_leaving_atom": 116}, {"atoms": "Ge2–H14", "group": "H", "length_ang": 1.568, "bond_order": 0.96, "charge": -0.12, "angle_from_the_leaving_atom": 116}], "imaginary_modes_counted_as_real_per_cm": ["17i"]}, {"point": "saddle 2", "what": "Between the two ends of its descents, Ge2–Si3 breaks.", "unstable_mode_per_cm": "43i", "that_mode_mostly_changes": ["Ge2–Si3"], "free_energy_at_25_C_kJ_per_mol": {"ωB97M-V": 67.8, "PBE0-D3(BJ)": 74.8, "r²SCAN-D4": 69.9, "LC-ωPBE-D3(BJ)": 95.8, "ωB97M-V in C-PCM": 58.6}, "energy_without_thermal_terms_by_ωB97M-V_kJ_per_mol": 0.5, "centre": "Ge2", "centre's_charge": -0.44, "centre's_neighbours": [{"atoms": "Ge2–Si3", "group": "SiH₃(F), which leaves", "length_ang": 3.913, "bond_order": 0, "charge": 1.07}, {"atoms": "Ge2–Si1", "group": "SiH₃", "length_ang": 2.432, "bond_order": 1.04, "charge": 0.35, "angle_from_the_leaving_atom": 78}, {"atoms": "Ge2–H13", "group": "H", "length_ang": 1.596, "bond_order": 0.95, "charge": -0.13, "angle_from_the_leaving_atom": 169}, {"atoms": "Ge2–H14", "group": "H", "length_ang": 1.596, "bond_order": 0.95, "charge": -0.14, "angle_from_the_leaving_atom": 77}], "other_imaginary_modes_counted_as_real_per_cm": ["9i"]}, {"point": "intermediate 2", "what": "an intermediate with the bond broken and nothing in its place", "molecules": "GeSiH₅⁻ + SiH₃F + H₂O₂ + 3 H₂O", "free_energy_at_25_C_kJ_per_mol": {"ωB97M-V": 63.6, "PBE0-D3(BJ)": 70.0, "r²SCAN-D4": 65.6, "LC-ωPBE-D3(BJ)": 92.4, "ωB97M-V in C-PCM": 55.2}, "energy_without_thermal_terms_by_ωB97M-V_kJ_per_mol": -3.8, "centre": "Ge2", "centre's_charge": -0.43, "centre's_neighbours": [{"atoms": "Ge2–Si3", "group": "SiH₃(F), which leaves", "length_ang": 4.263, "bond_order": 0, "charge": 1.06}, {"atoms": "Ge2–Si1", "group": "SiH₃", "length_ang": 2.428, "bond_order": 1.04, "charge": 0.37, "angle_from_the_leaving_atom": 61}, {"atoms": "Ge2–H13", "group": "H", "length_ang": 1.597, "bond_order": 0.95, "charge": -0.14, "angle_from_the_leaving_atom": 155}, {"atoms": "Ge2–H14", "group": "H", "length_ang": 1.595, "bond_order": 0.95, "charge": -0.14, "angle_from_the_leaving_atom": 82}]}, {"point": "held point 1", "what": "No lower saddle was found for this part, in which Si3–O7 forms. In its place this is the structure relaxed with Si3–O7 held apart, from which DFT falls to the bonded side when it's let go.", "force_left_on_that_bond_eV_per_ang": 0.11, "free_energy_at_25_C_kJ_per_mol": {"ωB97M-V": 70.7, "PBE0-D3(BJ)": 81.3, "r²SCAN-D4": 76.5, "LC-ωPBE-D3(BJ)": 100.6, "ωB97M-V in C-PCM": 63.4}, "energy_without_thermal_terms_by_ωB97M-V_kJ_per_mol": 6.0, "centre": "Ge2", "centre's_charge": -0.46, "centre's_neighbours": [{"atoms": "Ge2–Si3", "group": "SiH₃(F), which leaves", "length_ang": 3.964, "bond_order": 0, "charge": 1.08}, {"atoms": "Ge2–Si1", "group": "SiH₃", "length_ang": 2.432, "bond_order": 1.05, "charge": 0.34, "angle_from_the_leaving_atom": 86}, {"atoms": "Ge2–H13", "group": "H", "length_ang": 1.599, "bond_order": 0.95, "charge": -0.14, "angle_from_the_leaving_atom": 149}, {"atoms": "Ge2–H14", "group": "H", "length_ang": 1.599, "bond_order": 0.94, "charge": -0.14, "angle_from_the_leaving_atom": 54}], "other_changing_bonds": [{"atoms": "Si3–O7", "length_ang": 3.366, "bond_order": 0.04}]}, {"point": "intermediate 3", "what": "an intermediate with the bond broken and nothing in its place", "molecules": "SiH₅OF + GeSiH₅⁻ + H₂O₂ + 2 H₂O", "free_energy_at_25_C_kJ_per_mol": {"ωB97M-V": 60.8, "PBE0-D3(BJ)": 68.5, "r²SCAN-D4": 62.7, "LC-ωPBE-D3(BJ)": 88.9, "ωB97M-V in C-PCM": 50.4}, "energy_without_thermal_terms_by_ωB97M-V_kJ_per_mol": -13.7, "centre": "Ge2", "centre's_charge": -0.45, "centre's_neighbours": [{"atoms": "Ge2–Si3", "group": "SiH₃(F)(O), which leaves", "length_ang": 4.454, "bond_order": 0, "charge": 1.06}, {"atoms": "Ge2–Si1", "group": "SiH₃", "length_ang": 2.427, "bond_order": 1.04, "charge": 0.36, "angle_from_the_leaving_atom": 74}, {"atoms": "Ge2–H13", "group": "H", "length_ang": 1.594, "bond_order": 0.95, "charge": -0.14, "angle_from_the_leaving_atom": 169}, {"atoms": "Ge2–H14", "group": "H", "length_ang": 1.591, "bond_order": 0.96, "charge": -0.13, "angle_from_the_leaving_atom": 81}], "imaginary_modes_counted_as_real_per_cm": ["7i"]}, {"point": "saddle 3", "what": "Between the two ends of its descents, Ge2–O5 forms, O4–O5 breaks and H19 moves from O5 to O4.", "unstable_mode_per_cm": "519i", "that_mode_mostly_changes": ["O4–O5", "Ge2–O5"], "free_energy_at_25_C_kJ_per_mol": {"ωB97M-V": 112.1, "PBE0-D3(BJ)": 112.2, "r²SCAN-D4": 82.3, "LC-ωPBE-D3(BJ)": 156.1, "ωB97M-V in C-PCM": 102.4}, "energy_without_thermal_terms_by_ωB97M-V_kJ_per_mol": 49.1, "centre": "Ge2", "centre's_charge": -0.37, "centre's_neighbours": [{"atoms": "Ge2–Si3", "group": "SiH₃(F)(O), which leaves", "length_ang": 5.267, "bond_order": 0, "charge": 1.06}, {"atoms": "Ge2–Si1", "group": "SiH₃", "length_ang": 2.429, "bond_order": 1.04, "charge": 0.34, "angle_from_the_leaving_atom": 103}, {"atoms": "Ge2–O5", "group": "OH(O)", "length_ang": 2.758, "bond_order": 0.16, "charge": -0.41, "hydrogen_bonds_accepted": 1, "angle_from_the_leaving_atom": 48}, {"atoms": "Ge2–H13", "group": "H", "length_ang": 1.598, "bond_order": 0.92, "charge": -0.15, "angle_from_the_leaving_atom": 60}, {"atoms": "Ge2–H14", "group": "H", "length_ang": 1.595, "bond_order": 0.94, "charge": -0.14, "angle_from_the_leaving_atom": 150}], "other_changing_bonds": [{"atoms": "O4–O5", "length_ang": 1.619, "bond_order": 0.86}, {"atoms": "O4–H19", "length_ang": 2.054, "bond_order": 0}], "other_imaginary_modes_counted_as_real_per_cm": ["24i"]}, {"point": "the products' complex", "molecules": "GeSi₂H₈O + F⁻ + 4 H₂O", "free_energy_at_25_C_kJ_per_mol": {"ωB97M-V": -374.7, "PBE0-D3(BJ)": -354.7, "r²SCAN-D4": -367.7, "LC-ωPBE-D3(BJ)": -364.4, "ωB97M-V in C-PCM": -372.4}, "energy_without_thermal_terms_by_ωB97M-V_kJ_per_mol": -453.8, "centre": "Ge2", "centre's_charge": 0.63, "centre's_neighbours": [{"atoms": "Ge2–Si3", "group": "SiH₃(O), which leaves", "length_ang": 3.186, "bond_order": 0, "charge": 1.01}, {"atoms": "Ge2–Si1", "group": "SiH₃", "length_ang": 2.396, "bond_order": 0.97, "charge": 0.42}, {"atoms": "Ge2–O4", "group": "O(Si)", "length_ang": 1.853, "bond_order": 0.66, "charge": -0.95, "hydrogen_bonds_accepted": 2}, {"atoms": "Ge2–H13", "group": "H", "length_ang": 1.541, "bond_order": 0.94, "charge": -0.08}, {"atoms": "Ge2–H14", "group": "H", "length_ang": 1.534, "bond_order": 0.95, "charge": -0.07}]}], "barrier": {"at_25_C_kJ_per_mol": {"ωB97M-V": 112.1, "PBE0-D3(BJ)": 112.2, "r²SCAN-D4": 82.3, "LC-ωPBE-D3(BJ)": 156.1, "ωB97M-V in C-PCM": 102.4}, "range_over_the_methods_kJ_per_mol": 73.8, "that_range_as_percent_of_ωB97M-V's_barrier": 66, "by_ωB97M-V_it_runs": "from the separate reactants to saddle 3", "its_parts_by_ωB97M-V_kJ_per_mol": {"energy_in_a_vacuum": -3.0, "the_continuum": 52.1, "zero_point_energy": 5.3, "thermal_enthalpy": -1.6, "minus_T_times_entropy": 59.2}, "the_same_rise_by_the_structures'_B3LYP-D4_kJ_per_mol": 115.7}, "rates": [{"celsius": 25, "barrier_by_ωB97M-V_kJ_per_mol": 112.1, "log10_of_the_rate_per_second_with_1_mol_per_L_of_etchant_with_its_parts_together": {"ωB97M-V": -6.8, "PBE0-D3(BJ)": -6.9, "r²SCAN-D4": -1.6, "LC-ωPBE-D3(BJ)": -14.6, "ωB97M-V in C-PCM": -5.2}}, {"celsius": 80, "barrier_by_ωB97M-V_kJ_per_mol": 122.7, "log10_of_the_rate_per_second_with_1_mol_per_L_of_etchant_with_its_parts_together": {"ωB97M-V": -5.3, "PBE0-D3(BJ)": -5.3, "r²SCAN-D4": -0.9, "LC-ωPBE-D3(BJ)": -11.8, "ωB97M-V in C-PCM": -3.9}}], "another_path": {"mechanism": "oxidation in several steps", "points": ["the reactants' complex", {"point": "saddle 4", "what": "Between the two ends of its descents, Si3–O4 forms, H18 moves from O4 to O7 and H20 moves from O7 to F6.", "unstable_mode_per_cm": "225i", "that_mode_mostly_changes": ["O4–H18", "O7–H20", "F6–H20", "Si3–O4"], "free_energy_at_25_C_kJ_per_mol": {"ωB97M-V": 88.8, "PBE0-D3(BJ)": 82.5, "r²SCAN-D4": 73.5, "LC-ωPBE-D3(BJ)": 92.3, "ωB97M-V in C-PCM": 82.7}, "energy_without_thermal_terms_by_ωB97M-V_kJ_per_mol": 26.0, "centre": "Ge2", "centre's_charge": 0.02, "centre's_neighbours": [{"atoms": "Ge2–Si3", "group": "SiH₃(O), which leaves", "length_ang": 2.398, "bond_order": 0.95, "charge": 0.51}, {"atoms": "Ge2–Si1", "group": "SiH₃", "length_ang": 2.393, "bond_order": 1.01, "charge": 0.43, "angle_from_the_leaving_atom": 110}, {"atoms": "Ge2–H13", "group": "H", "length_ang": 1.551, "bond_order": 0.96, "charge": -0.08, "angle_from_the_leaving_atom": 110}, {"atoms": "Ge2–H14", "group": "H", "length_ang": 1.546, "bond_order": 0.96, "charge": -0.08, "angle_from_the_leaving_atom": 116}], "other_changing_bonds": [{"atoms": "Si3–O4", "length_ang": 2.225, "bond_order": 0.2}, {"atoms": "O4–H18", "length_ang": 1.406, "bond_order": 0.27}, {"atoms": "F6–H20", "length_ang": 1.126, "bond_order": 0.42}, {"atoms": "O7–H18", "length_ang": 1.075, "bond_order": 0.58}, {"atoms": "O7–H20", "length_ang": 1.223, "bond_order": 0.41}]}, {"point": "intermediate 4", "what": "an intermediate with the bond whole", "molecules": "GeSi₂H₉O₂⁻ + HF + 3 H₂O", "free_energy_at_25_C_kJ_per_mol": {"ωB97M-V": 86.3, "PBE0-D3(BJ)": 82.1, "r²SCAN-D4": 73.4, "LC-ωPBE-D3(BJ)": 93.6, "ωB97M-V in C-PCM": 80.5}, "energy_without_thermal_terms_by_ωB97M-V_kJ_per_mol": 16.3, "centre": "Ge2", "centre's_charge": -0.0, "centre's_neighbours": [{"atoms": "Ge2–Si3", "group": "SiH₃(O), which leaves", "length_ang": 2.416, "bond_order": 0.91, "charge": 0.56}, {"atoms": "Ge2–Si1", "group": "SiH₃", "length_ang": 2.394, "bond_order": 1.01, "charge": 0.42, "angle_from_the_leaving_atom": 108}, {"atoms": "Ge2–H13", "group": "H", "length_ang": 1.552, "bond_order": 0.96, "charge": -0.09, "angle_from_the_leaving_atom": 110}, {"atoms": "Ge2–H14", "group": "H", "length_ang": 1.551, "bond_order": 0.95, "charge": -0.09, "angle_from_the_leaving_atom": 119}]}, {"point": "saddle 5", "what": "Between the two ends of its descents, Ge2–O4 forms, Ge2–Si3 breaks, O4–O5 breaks, H20 moves from F6 to O7, H21 moves from O7 to O9 and H24 moves from O9 to O5.", "unstable_mode_per_cm": "374i", "that_mode_mostly_changes": ["O4–O5", "Ge2–O4"], "free_energy_at_25_C_kJ_per_mol": {"ωB97M-V": 118.6, "PBE0-D3(BJ)": 105.8, "r²SCAN-D4": 75.5, "LC-ωPBE-D3(BJ)": 147.2, "ωB97M-V in C-PCM": 104.2}, "energy_without_thermal_terms_by_ωB97M-V_kJ_per_mol": 51.0, "centre": "Ge2", "centre's_charge": -0.11, "centre's_neighbours": [{"atoms": "Ge2–Si3", "group": "SiH₃(O), which leaves", "length_ang": 2.642, "bond_order": 0.53, "charge": 0.78}, {"atoms": "Ge2–Si1", "group": "SiH₃", "length_ang": 2.4, "bond_order": 1.01, "charge": 0.38, "angle_from_the_leaving_atom": 120}, {"atoms": "Ge2–O4", "group": "O(O)(Si)", "length_ang": 2.678, "bond_order": 0.14, "charge": -0.56, "hydrogen_bonds_accepted": 1, "angle_from_the_leaving_atom": 38}, {"atoms": "Ge2–H13", "group": "H", "length_ang": 1.572, "bond_order": 0.94, "charge": -0.12, "angle_from_the_leaving_atom": 105}, {"atoms": "Ge2–H14", "group": "H", "length_ang": 1.567, "bond_order": 0.96, "charge": -0.12, "angle_from_the_leaving_atom": 119}], "other_changing_bonds": [{"atoms": "O4–O5", "length_ang": 1.593, "bond_order": 0.85}, {"atoms": "O5–H24", "length_ang": 1.752, "bond_order": 0.1}, {"atoms": "F6–H20", "length_ang": 1.051, "bond_order": 0.51}, {"atoms": "O7–H20", "length_ang": 1.335, "bond_order": 0.32}]}, "the products' complex"], "barrier_at_25_C_kJ_per_mol": {"ωB97M-V": 118.6, "PBE0-D3(BJ)": 105.8, "r²SCAN-D4": 75.5, "LC-ωPBE-D3(BJ)": 147.2, "ωB97M-V in C-PCM": 104.2}}, "net_reaction": {"about": "That bond's reaction with the neutral reagent, between separate molecules in the continuum with no explicit water, each at 1 mol/L but for water, which is pure. The path's own products may differ from these, as by taking up water. Against eight measured equilibria, ωB97M-V's net reactions are 28 kJ/mol (109%) too favourable for the four in which HF replaces a borate's OH, and 6 (47%) off on average for the rest.", "smiles": "OO + [SiH3][GeH2][SiH3] >> O + [SiH3][O][GeH2][SiH3]", "free_energy_at_25_C_kJ_per_mol": {"ωB97M-V": -418.4, "PBE0-D3(BJ)": -397.1, "r²SCAN-D4": -407.7, "LC-ωPBE-D3(BJ)": -411.7, "CCSD(T)": -424.4, "ωB97M-V in C-PCM": -416.4}, "energy_without_thermal_terms_by_ωB97M-V_kJ_per_mol": -433.1}, "other_saddles_or_held_points": {"about": "These are the structures' own B3LYP-D4 energies, with no thermal terms, above the reactants' complex. None is on the paths above.", "list": [{"between": ["the reactants' complex", "intermediate 2"], "is_a_saddle": true, "energy_kJ_per_mol": 72.9, "changing_bonds_ang": ["Ge–Si 2.78"]}, {"between": ["the reactants' complex", "the products' complex"], "is_a_saddle": true, "energy_kJ_per_mol": 81.8, "changing_bonds_ang": ["Ge–Si 2.62", "Ge–O 2.69", "O–O 1.59", "O–H 1.51", "O–H 1.80", "F–H 0.98"]}]}, "starts_in_the_search": 8064, "series": ["Ge–SiH₃, with H or SiH₃ on the centre, in which what changes is the number of SiH₃ groups on the centre", "Ge(SiH₃)–SiH₃, with H or OH on the centre, in which what changes is the number of OH groups on the centre", "Ge(SiH₃)–SiH₃, with H or F on the centre, in which what changes is the number of F groups on the centre", "MH₂ with two M′H₃ groups, one of which leaves, in which what changes is the elements M and M′", "GeH₂(SiH₃)–SiH₃ with each etchant"], "structures_ang": {"the separate cluster": ["Si -1.481 -1.152 -0.720", "Ge -0.502 0.791 0.270", "Si 1.864 0.550 0.514", "H -1.223 -2.344 0.131", "H -2.951 -0.991 -0.875", "H -0.888 -1.396 -2.061", "H -0.806 2.025 -0.609", "H -1.141 1.042 1.655", "H 2.465 1.764 1.126", "H 2.170 -0.618 1.382", "H 2.494 0.328 -0.813"], "the reactants' complex": ["Si 0.992 0.771 3.137", "Ge 1.895 1.141 0.954", "Si 2.121 -0.885 -0.296", "O -1.724 -1.406 1.204", "O -2.790 -2.041 0.464", "F -1.642 0.464 -2.313", "O -1.969 1.054 0.167", "O 0.678 1.492 -2.897", "O -1.767 -2.076 -2.011", "H 0.970 2.038 3.916", "H -0.392 0.242 3.057", "H 1.834 -0.213 3.867", "H 1.008 2.149 0.187", "H 3.290 1.791 1.105", "H 0.800 -1.380 -0.751", "H 2.745 -1.926 0.564", "H 2.992 -0.679 -1.482", "H -1.784 -0.455 0.896", "H -2.402 -2.124 -0.456", "H -1.243 1.649 0.407", "H -1.838 0.865 -0.810", "H -0.208 1.098 -2.666", "H 0.975 1.920 -2.080", "H -0.854 -2.402 -1.991", "H -1.687 -1.087 -2.173"], "saddle 1": ["Si 3.032 -0.190 1.844", "Ge 2.988 -1.029 -0.403", "Si 0.714 -0.932 -1.320", "O -2.256 2.473 0.465", "O -0.907 2.301 0.951", "F -1.330 -0.814 -2.010", "O -1.209 -0.138 2.041", "O -2.130 1.657 -2.087", "O -2.774 -1.276 0.118", "H 2.774 1.277 1.866", "H 1.953 -0.826 2.656", "H 4.314 -0.421 2.569", "H 3.607 -2.457 -0.322", "H 4.064 -0.200 -1.167", "H 0.102 -1.883 -0.365", "H 0.953 -1.408 -2.702", "H 0.499 0.518 -1.123", "H -2.189 2.173 -0.487", "H -0.949 1.397 1.372", "H -1.766 -0.602 1.361", "H -0.393 -0.658 2.103", "H -1.796 0.717 -2.102", "H -1.468 2.168 -2.577", "H -2.262 -1.116 -0.721", "H -3.570 -0.729 0.035"], "intermediate 1": ["Si 4.262 -1.586 2.060", "Ge 3.673 -1.288 -0.252", "Si 1.224 -0.895 -0.690", "O -3.065 2.600 -0.341", "O -2.168 2.591 0.790", "F -0.630 -0.606 -0.998", "O -4.750 0.431 0.199", "O -1.497 1.591 -2.240", "O -2.160 -0.085 1.164", "H 5.713 -1.823 2.323", "H 3.882 -0.393 2.873", "H 3.536 -2.745 2.659", "H 4.305 -2.551 -0.934", "H 4.652 -0.154 -0.715", "H 0.843 -2.198 -0.087", "H 1.411 -0.783 -2.160", "H 1.209 0.335 0.143", "H -2.478 2.284 -1.092", "H -2.116 1.618 1.018", "H -4.271 1.245 -0.081", "H -5.014 0.000 -0.628", "H -1.131 0.776 -1.816", "H -0.724 2.142 -2.438", "H -1.616 -0.350 0.388", "H -3.089 -0.156 0.856"], "saddle 2": ["Si 0.861 -3.767 -0.822", "Ge -0.738 -2.133 -1.651", "Si 1.973 0.135 0.026", "O -2.178 -0.037 0.449", "O -2.835 0.922 -0.401", "F 2.637 1.478 0.694", "O -1.003 2.830 -0.868", "O -0.827 1.077 2.584", "O 0.355 3.263 1.460", "H 1.447 -4.756 -1.786", "H 0.275 -4.614 0.267", "H 2.055 -3.125 -0.185", "H -1.598 -3.201 -2.468", "H 0.155 -1.680 -2.893", "H 0.988 0.602 -0.963", "H 3.084 -0.607 -0.602", "H 1.355 -0.619 1.132", "H -1.724 -0.671 -0.203", "H -2.136 1.623 -0.547", "H -1.454 3.653 -1.111", "H -0.492 3.047 -0.046", "H -1.276 0.656 1.813", "H -0.178 0.422 2.882", "H 1.282 3.021 1.304", "H -0.028 2.481 1.935"], "intermediate 2": ["Si 0.865 -3.348 -0.887", "Ge -1.041 -2.013 -1.578", "Si 2.320 -0.033 0.141", "O -2.503 0.023 0.550", "O -3.056 1.042 -0.305", "F 2.652 1.535 0.517", "O -0.915 2.521 -0.951", "O -0.895 0.967 2.584", "O 0.351 3.091 1.393", "H 1.545 -4.238 -1.884", "H 0.550 -4.248 0.268", "H 1.992 -2.500 -0.367", "H -1.807 -3.236 -2.261", "H -0.362 -1.491 -2.923", "H 1.672 0.000 -1.182", "H 3.630 -0.712 0.129", "H 1.427 -0.521 1.209", "H -2.064 -0.626 -0.098", "H -2.263 1.611 -0.528", "H -1.170 3.344 -1.394", "H -0.442 2.803 -0.126", "H -1.450 0.618 1.845", "H -0.229 0.278 2.736", "H 1.259 2.791 1.223", "H -0.066 2.342 1.890"], "held point 1": ["Si 3.780 -0.901 1.096", "Ge 1.600 -1.672 0.342", "Si 0.170 1.645 1.976", "O -3.431 -0.567 0.450", "O -3.648 0.298 -0.681", "F 0.982 1.258 3.342", "O -1.476 2.195 -0.908", "O 0.078 0.136 -2.066", "O -2.364 -0.952 -2.637", "H 3.806 0.579 1.330", "H 4.364 -1.479 2.352", "H 4.843 -1.130 0.064", "H 1.952 -3.225 0.481", "H 0.923 -1.552 1.786", "H -0.334 3.020 2.177", "H 1.134 1.563 0.866", "H -0.934 0.675 1.849", "H -2.614 -0.210 0.845", "H -3.219 -0.216 -1.431", "H -2.275 1.661 -0.731", "H -0.858 1.547 -1.310", "H 0.564 -0.428 -1.398", "H 0.718 0.297 -2.778", "H -1.440 -0.629 -2.488", "H -2.319 -1.914 -2.527"], "intermediate 3": ["Si 2.993 -0.927 0.878", "Ge 0.805 -1.974 0.777", "Si 0.081 2.337 1.627", "O -2.496 -1.401 0.297", "O -2.931 -0.150 -0.271", "F 0.922 2.815 3.017", "O -0.980 1.799 -0.205", "O 0.230 0.022 -1.914", "O -2.308 -0.465 -2.849", "H 2.913 0.497 1.331", "H 4.042 -1.543 1.755", "H 3.632 -0.856 -0.475", "H 1.343 -3.464 0.593", "H 0.604 -2.062 2.353", "H -1.113 3.188 1.813", "H 1.093 2.750 0.635", "H -0.053 0.905 1.951", "H -1.497 -1.358 0.288", "H -2.816 -0.301 -1.255", "H -1.736 1.175 -0.079", "H -0.412 1.317 -0.852", "H 0.341 -0.643 -1.187", "H 1.089 0.061 -2.365", "H -1.343 -0.351 -2.678", "H -2.403 -1.370 -3.183"], "saddle 3": ["Si -1.009 -2.005 -2.523", "Ge -2.129 -0.276 -1.237", "Si 1.374 0.859 2.529", "O -0.201 3.538 -0.327", "O -0.844 2.074 -0.582", "F 1.130 1.971 3.800", "O 1.756 -0.503 0.970", "O 1.479 0.821 -1.357", "O -0.086 -2.495 1.081", "H -1.029 -1.674 -3.983", "H -1.537 -3.405 -2.442", "H 0.439 -2.121 -2.172", "H -2.178 -1.051 0.160", "H -3.618 -0.650 -1.672", "H -0.026 0.835 2.059", "H 2.362 1.676 1.793", "H 1.838 -0.260 3.377", "H -0.610 3.723 0.536", "H -1.482 2.261 -1.299", "H 1.672 -0.066 0.078", "H 1.110 -1.258 0.976", "H 0.620 1.270 -1.171", "H 2.134 1.535 -1.389", "H -0.254 -2.747 2.003", "H -0.910 -2.052 0.791"], "the products' complex": ["Si -2.674 1.369 0.762", "Ge -1.431 -0.668 0.976", "Si 0.748 0.341 3.070", "O 0.249 -0.176 1.582", "O 2.085 -2.035 0.304", "F 2.364 -0.752 -1.971", "O 1.263 1.256 -0.704", "O -0.916 1.037 -2.476", "O 0.273 -1.373 -3.330", "H -1.764 2.447 0.306", "H -3.775 1.182 -0.215", "H -3.245 1.736 2.083", "H -1.967 -1.640 2.046", "H -1.114 -1.401 -0.333", "H 0.559 -0.726 4.085", "H -0.027 1.538 3.488", "H 2.185 0.685 2.964", "H 0.958 0.829 0.121", "H 1.466 -1.446 0.776", "H 2.216 -1.585 -0.572", "H 1.731 0.524 -1.193", "H -0.606 0.188 -2.863", "H -0.224 1.228 -1.803", "H 0.522 -1.396 -4.266", "H 1.122 -1.160 -2.837"], "saddle 4": ["Si -0.272 -3.046 -0.663", "Ge -1.437 -1.073 -1.352", "Si -1.977 0.257 0.570", "O -0.110 1.305 -0.038", "O 0.259 2.343 0.911", "F 3.064 -0.458 1.365", "O 2.036 0.215 -0.637", "O -0.705 2.730 -2.237", "O 1.361 0.865 2.956", "H -1.120 -3.844 0.263", "H 0.979 -2.694 0.059", "H 0.093 -3.922 -1.811", "H -2.742 -1.534 -2.052", "H -0.591 -0.369 -2.437", "H -3.252 -0.498 0.947", "H -1.201 0.021 1.816", "H -2.547 1.618 0.407", "H 1.102 0.687 -0.389", "H 0.631 1.825 1.671", "H 2.594 -0.135 0.393", "H 2.580 0.884 -1.081", "H -0.928 2.062 -2.902", "H -0.489 2.196 -1.423", "H 0.663 0.244 3.214", "H 2.009 0.321 2.447"], "intermediate 4": ["Si 0.258 2.930 1.278", "Ge -1.296 1.780 -0.133", "Si -1.708 -0.408 0.804", "O -0.511 -1.019 -0.649", "O -0.225 -2.447 -0.576", "F 3.301 -0.481 0.383", "O -1.727 -0.873 -3.078", "O 1.768 -2.552 1.318", "O 1.747 0.032 -1.351", "H 0.434 4.364 0.914", "H 1.596 2.282 1.211", "H -0.191 2.882 2.697", "H -2.608 2.610 -0.122", "H -0.745 1.880 -1.579", "H -2.744 -1.338 0.262", "H -2.622 0.210 1.896", "H -0.732 -0.998 1.769", "H 0.844 -0.351 -1.073", "H 0.486 -2.490 0.117", "H -1.294 -0.926 -2.187", "H -1.989 -1.783 -3.278", "H 1.345 -2.251 2.137", "H 2.375 -1.821 1.070", "H 2.630 -0.217 -0.378", "H 1.608 0.987 -1.451"], "saddle 5": ["Si 1.331 -2.146 -2.407", "Ge 0.936 0.219 -2.327", "Si 1.740 1.614 -0.231", "O 0.724 0.315 0.341", "O 0.559 0.205 1.923", "F -3.262 1.089 0.640", "O -1.792 -0.644 -0.087", "O -1.310 2.189 2.224", "O -0.983 -2.042 2.103", "H 0.447 -2.855 -1.436", "H 1.122 -2.810 -3.729", "H 2.733 -2.460 -2.003", "H 1.762 0.804 -3.530", "H -0.540 0.378 -2.829", "H 1.999 2.173 1.149", "H 1.228 2.852 -0.907", "H 3.150 1.379 -0.687", "H -0.893 -0.227 -0.101", "H -0.113 0.921 2.076", "H -2.635 0.312 0.311", "H -1.700 -1.302 0.648", "H -2.085 1.871 1.712", "H -1.629 2.281 3.134", "H -0.338 -1.288 2.113", "H -0.454 -2.828 1.897"]}, "run_times": ["search by a learned potential (OrbMol-v2) plus a model of solvation (25 atoms): 484 s on 32 vCPUs (AMD EPYC).", "convergence of saddles, with the descents to their ends, by B3LYP-D4 in C-PCM water, in PySCF, 8 runs (25 atoms): 399 to 903 s each on 8 vCPUs (AMD EPYC, Intel Xeon).", "relaxation of the lowest candidates by B3LYP-D4 in C-PCM water, in PySCF, 8 runs (25 atoms): 39 to 538 s each on 8 vCPUs (AMD EPYC, Intel Xeon).", "vibrations by B3LYP-D4 in C-PCM water, in PySCF, 12 runs (25 atoms): 608 to 967 s each on 16 vCPUs (AMD EPYC, Intel Xeon).", "def2-TZVPD single points in PySCF, in four functionals in SMD water, and in ωB97M-V also in C-PCM and a vacuum, 18 runs (3 to 25 atoms): 18 to 1,432 s each on 4 vCPUs (AMD EPYC, Intel Xeon).", "search by a learned potential (OrbMol-v2) plus a model of solvation, 3 runs (11 to 14 atoms): 19 to 355 s each on 16 vCPUs (AMD EPYC).", "relaxation of the lowest candidates by B3LYP-D4 in C-PCM water, in PySCF, 5 runs (3 to 14 atoms): 17 to 159 s each on 4 vCPUs (AMD EPYC).", "vibrations by B3LYP-D4 in C-PCM water, in PySCF, 5 runs (3 to 14 atoms): 7 to 247 s each on 4 vCPUs (AMD EPYC).", "search by a learned potential (OrbMol-v2) plus a model of solvation, 2 runs (3 to 4 atoms): 10 to 60 s each on 4 vCPUs (AMD EPYC)."]}